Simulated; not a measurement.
{"material": "MgAu on BAs(001)", "family": "metallic compounds on III–V and II–VI semiconductors", "design": {"semiconductor": "BAs", "face": "(001)", "contact": "MgAu"}, "name": "MgAu on BAs(001)", "semiconductor": "BAs", "semiconductor_face": "(001)", "contact": "MgAu", "contact_structure": "relaxed from COD 1510230", "contact_space_group": "Pm-3m", "spin": "none, so any magnetic order is left out", "terminating_element": null, "segregated_element": null, "method": "Periodic cells of alternating semiconductor and contact, each with two interfaces and its own orientation of the contact, which takes the strain. The learned potential PET-MAD chose each cell's endings and arrangement. Our DFT code then relaxed all but the semiconductor's middle in r²SCAN (PAW, 480 eV). A barrier joins r²SCAN's Fermi level to the bulk's HSE06 band edges through the electrostatic potential in that middle, with spin–orbit coupling in the valence edge. It and the interface energy are means of the cell's two interfaces. The interface energy is against the bulk semiconductor and the strained contact, whose strain energy is the learned potential's, at the chemical potentials given, which are in the middle of any range that is left free, and against the pure element for any added atoms. That with no reservoir has each cell at the potentials that favour it least, of those that the two crystals allow. A relaxation has settled once its forces are under 0.12 eV/Å and the next step promises under 0.03 eV, or once they are under 0.35 eV/Å and two steps have gained under 0.03 eV.", "check_against_measurements": {"summary": "This method failed its comparison with measurements on such contacts. Against 47 published barriers of cleanly laid contacts on III–V crystals, nearly all pure metals and two on an antimony-covered face, it was 0.30 eV off (root mean square), and 0.19 eV too low on average. The difference between two contacts on one crystal was 0.22 eV off, which is worse than the 0.17 eV of predicting none, though the difference between two semiconductors under one metal did beat that. These compounds, the ordered alloys and interface energies are unchecked. So these values are this method's, and aren't known to be a real contact's.", "properties": {}}, "notes": ["arsenic's chemical potential is against its layers as r²SCAN relaxed them, which lie much further apart than in grey arsenic", "every interface is clean and at 0 K; the search lets the outer 3 to 4 Å of each crystal mix, which for a reactive metal can take up most or all of the contact, as that may be only 11 Å thick", "the search is short and can miss the lowest arrangement, and the barriers have no image lowering or band bending", "the k-mesh is shifted to leave out the zone's centre, so states at a band's very edge aren't sampled; a negative barrier means that the Fermi level lies in the band, and its size is rough", "VASP supplied the band edges' small steps from the k-mesh to the true extrema, and the spin–orbit shift"], "caution": "Some of these results are doubtful; see the notes after them.", "electron_barrier_eV": 1.44, "hole_barrier_eV": 0.32, "hse06_band_gap_eV": 1.76, "interface_energy_J_per_m2": 0.53, "interface_energy_with_no_reservoir_J_per_m2": 1.03, "values_are": "means over the cells", "cells_without_a_result": 0, "barrier_standard_error_eV": 0.1, "barrier_standard_error_is": "from the 0.14 eV by which such a contact's cells usually scatter", "chemical_potentials_against_the_elements_eV": {"B": -0.1, "As": -0.1, "Mg": -0.61, "Au": -0.61}, "cells": [{"contact_face": "(100)", "contact_strains_percent": [3.5, 3.5], "area_angstrom2": 45.8, "formula": "As36Au16B32Mg20", "electron_barrier_eV": 1.5, "hole_barrier_eV": 0.26, "interface_energy_J_per_m2": 0.49, "k_mesh": [4, 4, 1], "largest_force_eV_per_angstrom": 0.106, "relaxation_settled": true, "thickest_mixed_layer_angstrom": 0.0, "contact_atoms": 36, "contact_atoms_over_3.6_angstrom_from_the_semiconductors": 28, "structure_from_the_learned_potential": {"lattice_angstrom": [[6.769, 0.0, 0.0], [0.0, 6.769, 0.0], [-1.686, 1.671, 35.984]], "species": ["Mg", "Mg", "Mg", "Mg", "Au", "Au", "Au", "Au", "Mg", "Mg", "Mg", "Mg", "As", "As", "As", "As", "B", "B", "B", "B", "As", "As", "As", "As", "B", "B", "B", "B", "As", "As", "As", "As", "B", "B", "B", "B", "As", "As", "As", "As", "B", "B", "B", "B", "As", "As", "As", "As", "B", "B", "B", "B", "As", "As", "As", "As", "B", "B", "B", "B", "As", "As", "As", "As", "B", "B", "B", "B", "As", "As", "As", "As", "B", "B", "B", "B", "As", "As", "As", "As", "Mg", "Mg", "Mg", "Mg", "Au", "Au", "Au", "Au", "Mg", "Mg", "Mg", "Mg", "Au", "Au", "Au", "Au", "Mg", "Mg", "Mg", "Mg", "Au", "Au", "Au", "Au"], "cartesian_positions_angstrom": [[3.374, 3.385, -14.276], [6.758, 6.77, -14.276], [3.374, 6.773, -14.275], [6.759, 3.388, -14.276], [1.686, 5.077, -12.724], [5.066, 5.077, -12.724], [5.07, 1.693, -12.724], [1.681, 1.692, -12.724], [3.373, 3.385, -11.142], [3.374, 6.771, -11.142], [6.758, 6.77, -11.142], [6.758, 3.387, -11.142], [3.387, 1.692, -8.985], [3.387, 5.077, -8.986], [6.772, 5.077, -8.986], [6.772, 1.693, -8.986], [5.079, 1.695, -7.789], [5.079, 5.079, -7.789], [1.695, 1.694, -7.789], [1.695, 5.079, -7.789], [1.694, 3.387, -6.582], [5.078, 0.002, -6.582], [5.078, 3.387, -6.582], [1.694, 0.002, -6.582], [3.385, 3.386, -5.384], [3.385, 6.771, -5.384], [0.0, 3.386, -5.385], [0.0, 6.771, -5.385], [3.385, 5.079, -4.19], [3.385, 1.694, -4.19], [0.001, 5.079, -4.19], [0.001, 1.694, -4.19], [5.077, 1.692, -2.992], [5.077, 5.077, -2.992], [1.692, 1.692, -2.992], [1.692, 5.077, -2.992], [5.077, 3.384, -1.795], [5.077, 6.769, -1.795], [1.692, 3.384, -1.795], [1.692, 6.769, -1.795], [0.0, 6.769, -0.598], [0.0, 3.384, -0.598], [3.384, 6.769, -0.598], [3.384, 3.384, -0.598], [0.0, 1.692, 0.598], [0.0, 5.077, 0.598], [3.384, 1.692, 0.598], [3.384, 5.077, 0.598], [1.692, 5.077, 1.795], [1.692, 1.692, 1.795], [5.077, 5.077, 1.795], [5.077, 1.692, 1.795], [1.692, 6.769, 2.992], [1.692, 3.384, 2.992], [5.077, 6.769, 2.992], [5.077, 3.384, 2.992], [3.384, 3.384, 4.187], [3.384, 6.768, 4.187], [-0.001, 3.383, 4.187], [-0.001, 6.767, 4.187], [3.384, 5.076, 5.385], [3.384, 1.691, 5.384], [-0.001, 5.076, 5.385], [-0.001, 1.69, 5.385], [1.691, 5.073, 6.581], [5.075, 5.075, 6.581], [1.691, 1.69, 6.581], [5.075, 1.689, 6.581], [5.075, 6.766, 7.779], [1.689, 3.382, 7.779], [1.689, 6.766, 7.777], [5.074, 3.382, 7.778], [3.38, 6.766, 8.985], [3.382, 3.382, 8.986], [6.766, 6.766, 8.987], [6.765, 3.381, 8.987], [3.38, 1.689, 10.18], [6.765, 5.073, 10.181], [3.381, 5.074, 10.18], [6.765, 1.689, 10.18], [5.072, 5.068, 12.334], [5.071, 1.682, 12.334], [1.686, 5.066, 12.334], [1.687, 1.684, 12.334], [6.761, 3.372, 13.915], [3.376, 6.757, 13.915], [3.382, 3.376, 13.915], [6.765, 6.76, 13.915], [1.684, 5.064, 15.471], [1.686, 1.682, 15.471], [5.071, 5.067, 15.471], [5.068, 1.679, 15.471], [6.764, 6.755, 17.045], [6.761, 3.369, 17.045], [3.377, 6.753, 17.045], [3.379, 3.37, 17.045], [5.071, 5.062, 18.589], [5.07, 1.675, 18.589], [1.686, 5.06, 18.589], [1.687, 1.677, 18.589], [6.766, 6.751, 20.132], [6.763, 3.366, 20.132], [3.379, 6.75, 20.132], [3.381, 3.367, 20.132]]}, "structure_relaxed_in_r2scan": {"lattice_angstrom": [[6.769, 0.0, 0.0], [0.0, 6.769, 0.0], [-1.69, 1.676, 35.881]], "species": ["Mg", "Mg", "Mg", "Mg", "Au", "Au", "Au", "Au", "Mg", "Mg", "Mg", "Mg", "As", "As", "As", "As", "B", "B", "B", "B", "As", "As", "As", "As", "B", "B", "B", "B", "As", "As", "As", "As", "B", "B", "B", "B", "As", "As", "As", "As", "B", "B", "B", "B", "As", "As", "As", "As", "B", "B", "B", "B", "As", "As", "As", "As", "B", "B", "B", "B", "As", "As", "As", "As", "B", "B", "B", "B", "As", "As", "As", "As", "B", "B", "B", "B", "As", "As", "As", "As", "Mg", "Mg", "Mg", "Mg", "Au", "Au", "Au", "Au", "Mg", "Mg", "Mg", "Mg", "Au", "Au", "Au", "Au", "Mg", "Mg", "Mg", "Mg", "Au", "Au", "Au", "Au"], "cartesian_positions_angstrom": [[3.376, 3.385, -14.286], [6.76, 6.769, -14.286], [3.378, 6.774, -14.286], [6.762, 3.39, -14.286], [1.688, 5.08, -12.76], [5.066, 5.079, -12.76], [5.072, 1.696, -12.76], [1.682, 1.694, -12.76], [3.377, 3.386, -11.228], [3.377, 6.773, -11.228], [6.761, 6.771, -11.228], [6.762, 3.388, -11.228], [3.384, 1.694, -8.984], [3.384, 5.078, -8.984], [6.769, 5.078, -8.984], [6.769, 1.694, -8.984], [5.076, 1.693, -7.799], [5.076, 5.078, -7.799], [1.692, 1.693, -7.799], [1.692, 5.078, -7.799], [1.692, 3.385, -6.58], [5.076, 0.001, -6.58], [5.076, 3.385, -6.58], [1.692, 0.001, -6.58], [3.384, 3.385, -5.385], [3.384, 6.769, -5.385], [-0.0, 3.385, -5.385], [-0.0, 6.769, -5.385], [3.384, 5.077, -4.189], [3.384, 1.692, -4.189], [-0.0, 5.077, -4.189], [-0.0, 1.692, -4.189], [5.077, 1.692, -2.992], [5.077, 5.077, -2.992], [1.692, 1.692, -2.992], [1.692, 5.077, -2.992], [5.077, 3.384, -1.795], [5.077, 6.769, -1.795], [1.692, 3.384, -1.795], [1.692, 6.769, -1.795], [0.0, 6.769, -0.598], [0.0, 3.384, -0.598], [3.384, 6.769, -0.598], [3.384, 3.384, -0.598], [0.0, 1.692, 0.598], [0.0, 5.077, 0.598], [3.384, 1.692, 0.598], [3.384, 5.077, 0.598], [1.692, 5.077, 1.795], [1.692, 1.692, 1.795], [5.077, 5.077, 1.795], [5.077, 1.692, 1.795], [1.692, 6.769, 2.992], [1.692, 3.384, 2.992], [5.077, 6.769, 2.992], [5.077, 3.384, 2.992], [3.384, 3.384, 4.188], [3.384, 6.768, 4.188], [-0.0, 3.384, 4.188], [-0.0, 6.768, 4.188], [3.383, 5.076, 5.386], [3.383, 1.692, 5.386], [-0.001, 5.076, 5.385], [-0.001, 1.691, 5.385], [1.69, 5.075, 6.583], [5.076, 5.076, 6.583], [1.69, 1.691, 6.583], [5.076, 1.69, 6.583], [5.074, 6.767, 7.779], [1.691, 3.383, 7.778], [1.691, 6.767, 7.779], [5.074, 3.383, 7.778], [3.382, 6.767, 9.0], [3.382, 3.382, 8.999], [6.767, 6.767, 8.999], [6.767, 3.382, 8.998], [3.382, 1.69, 10.185], [6.767, 5.074, 10.185], [3.382, 5.074, 10.185], [6.767, 1.69, 10.185], [5.073, 5.069, 12.434], [5.072, 1.683, 12.434], [1.687, 5.067, 12.434], [1.688, 1.685, 12.434], [6.761, 3.374, 13.968], [3.376, 6.758, 13.968], [3.382, 3.377, 13.968], [6.766, 6.761, 13.968], [1.685, 5.064, 15.499], [1.688, 1.684, 15.499], [5.072, 5.068, 15.499], [5.07, 1.679, 15.499], [6.766, 6.758, 17.045], [6.76, 3.371, 17.045], [3.376, 6.755, 17.045], [3.381, 3.374, 17.045], [5.072, 5.066, 18.55], [5.07, 1.676, 18.55], [1.685, 5.061, 18.55], [1.688, 1.681, 18.55], [6.767, 6.756, 20.055], [6.76, 3.37, 20.055], [3.376, 6.754, 20.055], [3.382, 3.372, 20.055]]}}, {"contact_face": "(100)", "contact_strains_percent": [3.5, 3.5], "area_angstrom2": 57.3, "formula": "As50Au20B45Mg25", "electron_barrier_eV": 1.39, "hole_barrier_eV": 0.38, "interface_energy_J_per_m2": 0.57, "k_mesh": [4, 4, 1], "largest_force_eV_per_angstrom": 0.041, "relaxation_settled": true, "thickest_mixed_layer_angstrom": 0.0, "contact_atoms": 45, "contact_atoms_over_3.6_angstrom_from_the_semiconductors": 35, "structure_from_the_learned_potential": {"lattice_angstrom": [[3.384, 6.769, 0.0], [-6.769, 3.384, 0.0], [1.262, 1.138, 38.573]], "species": ["Mg", "Mg", "Mg", "Mg", "Mg", "Au", "Au", "Au", "Au", "Au", "Mg", "Mg", "Mg", "Mg", "Mg", "As", "As", "As", "As", "As", "B", "B", "B", "B", "B", "As", "As", "As", "As", "As", "B", "B", "B", "B", "B", "As", "As", "As", "As", "As", "B", "B", "B", "B", "B", "As", "As", "As", "As", "As", "B", "B", "B", "B", "B", "As", "As", "As", "As", "As", "B", "B", "B", "B", "B", "As", "As", "As", "As", "As", "B", "B", "B", "B", "B", "As", "As", "As", "As", "As", "B", "B", "B", "B", "B", "As", "As", "As", "As", "As", "B", "B", "B", "B", "B", "As", "As", "As", "As", "As", "B", "B", "B", "B", "B", "As", "As", "As", "As", "As", "Mg", "Mg", "Mg", "Mg", "Mg", "Au", "Au", "Au", "Au", "Au", "Mg", "Mg", "Mg", "Mg", "Mg", "Au", "Au", "Au", "Au", "Au", "Mg", "Mg", "Mg", "Mg", "Mg", "Au", "Au", "Au", "Au", "Au"], "cartesian_positions_angstrom": [[1.189, 3.145, -16.801], [-1.549, 1.102, -16.785], [-0.843, 5.827, -16.761], [-2.906, 8.523, -16.742], [-3.616, 3.757, -16.739], [-1.162, 3.457, -15.278], [-3.206, 6.098, -15.198], [1.489, 5.59, -15.15], [-6.053, 4.167, -15.161], [-0.442, 8.127, -15.14], [1.232, 3.139, -13.801], [-2.807, 8.515, -13.711], [-3.609, 3.764, -13.644], [-1.002, 5.708, -13.562], [-1.564, 1.221, -13.501], [-1.691, 3.369, -11.543], [-5.079, 2.952, -11.353], [1.705, 3.839, -11.328], [1.688, 6.409, -11.327], [-1.68, 7.125, -11.324], [-0.036, 3.454, -10.237], [-3.335, 3.322, -10.227], [-3.382, 6.856, -10.15], [-3.382, 10.069, -10.149], [0.01, 6.776, -10.122], [0.019, 1.703, -9.061], [-3.404, 5.072, -9.058], [-0.066, 5.08, -8.949], [-3.32, 1.696, -8.944], [-3.376, 8.463, -8.868], [-5.077, 5.081, -7.826], [-1.737, 5.079, -7.78], [-1.646, 1.696, -7.78], [1.66, 5.081, -7.752], [-1.657, 8.461, -7.745], [1.683, 3.375, -6.588], [-5.067, 3.401, -6.588], [-1.692, 3.387, -6.585], [1.696, 6.778, -6.574], [-1.695, 6.763, -6.571], [0.001, 6.77, -5.378], [-3.382, 3.388, -5.385], [-3.392, 6.77, -5.385], [-6.762, 3.386, -5.385], [-0.003, 3.384, -5.386], [-3.388, 1.696, -4.188], [-3.382, 5.079, -4.188], [-3.384, 8.463, -4.19], [-0.001, 1.694, -4.189], [0.006, 5.076, -4.188], [1.692, 5.077, -2.992], [-1.692, 1.692, -2.992], [-1.692, 5.077, -2.992], [-1.692, 8.461, -2.992], [-5.077, 5.077, -2.992], [1.692, 6.769, -1.795], [-1.692, 3.384, -1.795], [-1.692, 6.769, -1.795], [-5.077, 3.384, -1.795], [1.692, 3.384, -1.795], [-3.384, 6.769, -0.598], [-6.769, 3.384, -0.598], [0.0, 3.384, -0.598], [0.0, 6.769, -0.598], [-3.384, 3.384, -0.598], [-3.384, 8.461, 0.598], [0.0, 1.692, 0.598], [0.0, 5.077, 0.598], [-3.384, 1.692, 0.598], [-3.384, 5.077, 0.598], [-1.692, 5.077, 1.795], [-1.692, 8.461, 1.795], [-5.077, 5.077, 1.795], [1.692, 5.077, 1.795], [-1.692, 1.692, 1.795], [-1.692, 6.769, 2.992], [-5.077, 3.384, 2.992], [-5.077, 6.769, 2.992], [1.692, 6.769, 2.992], [-1.692, 3.384, 2.992], [-0.002, 3.386, 4.188], [0.001, 6.764, 4.188], [-3.385, 3.376, 4.188], [-3.386, 6.768, 4.183], [-3.385, 10.159, 4.188], [-0.001, 5.075, 5.388], [-3.37, 1.68, 5.39], [-3.379, 5.071, 5.376], [-3.392, 8.464, 5.374], [-0.013, 1.702, 5.392], [-1.694, 8.424, 6.549], [-5.077, 5.107, 6.556], [-1.694, 5.03, 6.583], [1.691, 5.12, 6.582], [-1.693, 1.69, 6.63], [-5.079, 3.375, 7.672], [-1.694, 6.704, 7.747], [1.691, 3.45, 7.751], [-1.688, 3.366, 7.862], [1.685, 6.786, 7.861], [-3.384, 6.757, 8.926], [-6.686, 3.38, 8.953], [-3.473, 3.381, 8.955], [-0.068, 6.721, 9.03], [0.063, 3.42, 9.039], [-3.038, 8.449, 10.128], [0.443, 1.678, 10.129], [-3.754, 5.081, 10.131], [-0.434, 8.464, 10.16], [-0.018, 5.074, 10.341], [-2.178, 4.951, 12.301], [-4.478, 7.782, 12.352], [0.353, 7.006, 12.451], [-5.05, 2.816, 12.51], [-0.272, 2.154, 12.599], [-2.054, 7.219, 13.935], [-2.624, 2.681, 13.962], [-4.587, 5.292, 13.947], [2.69, 6.594, 14.002], [0.052, 4.553, 14.081], [0.346, 7.009, 15.54], [-5.037, 2.906, 15.542], [-4.35, 7.615, 15.564], [-2.307, 4.94, 15.584], [-0.262, 2.202, 15.601], [-1.989, 7.306, 17.14], [2.747, 6.612, 17.108], [-2.67, 2.572, 17.129], [-4.672, 5.257, 17.165], [0.062, 4.609, 17.158], [-5.033, 2.89, 18.687], [-0.292, 2.23, 18.679], [-2.316, 4.932, 18.7], [-4.341, 7.635, 18.691], [0.39, 6.976, 18.675], [-1.962, 7.287, 20.258], [2.766, 6.641, 20.203], [-2.666, 2.556, 20.241], [-4.689, 5.255, 20.25], [0.049, 4.608, 20.214]]}, "structure_relaxed_in_r2scan": {"lattice_angstrom": [[3.384, 6.769, 0.0], [-6.769, 3.384, 0.0], [1.252, 1.15, 38.469]], "species": ["Mg", "Mg", "Mg", "Mg", "Mg", "Au", "Au", "Au", "Au", "Au", "Mg", "Mg", "Mg", "Mg", "Mg", "As", "As", "As", "As", "As", "B", "B", "B", "B", "B", "As", "As", "As", "As", "As", "B", "B", "B", "B", "B", "As", "As", "As", "As", "As", "B", "B", "B", "B", "B", "As", "As", "As", "As", "As", "B", "B", "B", "B", "B", "As", "As", "As", "As", "As", "B", "B", "B", "B", "B", "As", "As", "As", "As", "As", "B", "B", "B", "B", "B", "As", "As", "As", "As", "As", "B", "B", "B", "B", "B", "As", "As", "As", "As", "As", "B", "B", "B", "B", "B", "As", "As", "As", "As", "As", "B", "B", "B", "B", "B", "As", "As", "As", "As", "As", "Mg", "Mg", "Mg", "Mg", "Mg", "Au", "Au", "Au", "Au", "Au", "Mg", "Mg", "Mg", "Mg", "Mg", "Au", "Au", "Au", "Au", "Au", "Mg", "Mg", "Mg", "Mg", "Mg", "Au", "Au", "Au", "Au", "Au"], "cartesian_positions_angstrom": [[1.203, 3.138, -16.781], [-1.543, 1.091, -16.75], [-0.839, 5.818, -16.731], [-2.899, 8.52, -16.718], [-3.605, 3.75, -16.715], [-1.133, 3.456, -15.27], [-3.204, 6.098, -15.214], [1.483, 5.552, -15.148], [-6.058, 4.159, -15.156], [-0.438, 8.14, -15.152], [1.256, 3.124, -13.804], [-2.779, 8.505, -13.708], [-3.617, 3.761, -13.648], [-1.022, 5.698, -13.554], [-1.56, 1.23, -13.499], [-1.7, 3.377, -11.516], [-5.077, 2.998, -11.347], [1.69, 3.796, -11.323], [1.685, 6.426, -11.323], [-1.686, 7.102, -11.323], [-0.038, 3.442, -10.224], [-3.345, 3.331, -10.215], [-3.389, 6.848, -10.158], [-3.382, 10.077, -10.156], [0.006, 6.776, -10.133], [0.015, 1.697, -9.044], [-3.406, 5.077, -9.042], [-0.067, 5.084, -8.951], [-3.325, 1.692, -8.946], [-3.378, 8.463, -8.88], [-5.079, 5.08, -7.816], [-1.737, 5.08, -7.776], [-1.651, 1.693, -7.777], [1.66, 5.08, -7.756], [-1.659, 8.461, -7.748], [1.68, 3.378, -6.587], [-5.066, 3.397, -6.586], [-1.692, 3.386, -6.583], [1.696, 6.774, -6.573], [-1.697, 6.766, -6.571], [-0.0, 6.77, -5.38], [-3.382, 3.386, -5.384], [-3.392, 6.771, -5.385], [-6.763, 3.384, -5.385], [-0.003, 3.386, -5.383], [-3.388, 1.694, -4.187], [-3.383, 5.078, -4.188], [-3.385, 8.462, -4.188], [-0.002, 1.692, -4.189], [0.004, 5.077, -4.186], [1.692, 5.077, -2.992], [-1.692, 1.692, -2.992], [-1.692, 5.077, -2.992], [-1.692, 8.461, -2.992], [-5.077, 5.077, -2.992], [1.692, 6.769, -1.795], [-1.692, 3.384, -1.795], [-1.692, 6.769, -1.795], [-5.077, 3.384, -1.795], [1.692, 3.384, -1.795], [-3.384, 6.769, -0.598], [-6.769, 3.384, -0.598], [0.0, 3.384, -0.598], [0.0, 6.769, -0.598], [-3.384, 3.384, -0.598], [-3.384, 8.461, 0.598], [0.0, 1.692, 0.598], [0.0, 5.077, 0.598], [-3.384, 1.692, 0.598], [-3.384, 5.077, 0.598], [-1.692, 5.077, 1.795], [-1.692, 8.461, 1.795], [-5.077, 5.077, 1.795], [1.692, 5.077, 1.795], [-1.692, 1.692, 1.795], [-1.692, 6.769, 2.992], [-5.077, 3.384, 2.992], [-5.077, 6.769, 2.992], [1.692, 6.769, 2.992], [-1.692, 3.384, 2.992], [-0.0, 3.388, 4.189], [0.0, 6.765, 4.188], [-3.386, 3.377, 4.189], [-3.386, 6.768, 4.185], [-3.384, 10.162, 4.189], [-0.002, 5.076, 5.39], [-3.375, 1.68, 5.391], [-3.383, 5.072, 5.378], [-3.39, 8.466, 5.375], [-0.01, 1.704, 5.394], [-1.697, 8.428, 6.555], [-5.076, 5.108, 6.562], [-1.697, 5.034, 6.584], [1.692, 5.122, 6.583], [-1.693, 1.693, 6.623], [-5.08, 3.378, 7.688], [-1.698, 6.709, 7.753], [1.695, 3.451, 7.758], [-1.694, 3.368, 7.852], [1.687, 6.79, 7.85], [-3.383, 6.763, 8.942], [-6.695, 3.389, 8.967], [-3.468, 3.38, 8.966], [-0.06, 6.728, 9.024], [0.052, 3.421, 9.031], [-3.058, 8.455, 10.134], [0.404, 1.695, 10.134], [-3.732, 5.084, 10.132], [-0.394, 8.459, 10.159], [-0.014, 5.082, 10.325], [-2.166, 4.949, 12.31], [-4.472, 7.797, 12.37], [0.361, 7.012, 12.468], [-5.046, 2.782, 12.528], [-0.268, 2.136, 12.62], [-2.028, 7.205, 13.976], [-2.619, 2.686, 13.972], [-4.607, 5.283, 13.955], [2.698, 6.598, 14.036], [0.056, 4.537, 14.09], [0.352, 7.007, 15.54], [-5.03, 2.896, 15.542], [-4.35, 7.609, 15.556], [-2.307, 4.932, 15.574], [-0.253, 2.2, 15.603], [-1.994, 7.29, 17.102], [2.739, 6.616, 17.078], [-2.659, 2.586, 17.096], [-4.658, 5.25, 17.123], [0.055, 4.599, 17.118], [-5.034, 2.889, 18.65], [-0.288, 2.235, 18.642], [-2.311, 4.93, 18.676], [-4.345, 7.634, 18.65], [0.391, 6.972, 18.633], [-1.964, 7.287, 20.21], [2.762, 6.647, 20.171], [-2.661, 2.544, 20.205], [-4.702, 5.268, 20.214], [0.063, 4.614, 20.183]]}}], "notes_on_the_results": {"notes": ["in cells 1 and 2 the two interfaces together are rich in the semiconductor's anions, as the search could choose among a face's endings and add atoms; a real contact with fewer to draw on could have another barrier", "the search could add or remove atoms at the chemical potentials given, as if from a reservoir, and the interface energy includes what that gained; had the two crystals been their only source, with pure elements left over, the same cells would give 1.03 J/m², or less if those elements reacted in turn"]}, "run_times": ["structure search with the learned potential PET-MAD, 2 runs (104 to 140 atoms): 468 to 474 s each on 16 vCPUs (AMD EPYC, Intel Xeon).", "r²SCAN relaxation in our DFT code, 2 runs (104 to 140 atoms): 51 to 189 s each on 16 vCPUs (AMD EPYC, Intel Xeon).", "r²SCAN single point in our DFT code (104 atoms): 276 s on 16 vCPUs (AMD EPYC).", "r²SCAN single point in our DFT code (140 atoms): 262 s on 16 vCPUs (AMD EPYC)."]}